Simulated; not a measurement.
{"formula": "La2Be2GeO7", "space_group": "P-42_1m", "property": "Seebeck coefficient against doping and temperature", "of": {"carriers": "holes"}, "method": {"name": "Boltzmann equation at a constant relaxation time, on HSE06's bands with spin–orbit coupling, as our own script fitted them to its levels and r²SCAN's", "program": "The DFT code and BoltzTraP2 26.3.1", "known_error": "In our only tests with gaps over 1 eV in r²SCAN, on three oxides and TiCoSb, whose gaps reach 2.2 eV, it fell short of all 14 measured coefficients, typically by a third."}, "notes": ["BoltzTraP2 interpolated the bands from 91 k-points that symmetry leaves distinct, and misses further points near the edges by about 1 meV.", "Each mass is that of one parabolic band with as many holes and the same conductivity or Seebeck coefficient.", "The values without an axis are for grains of all orientations side by side.", "While one sign of carrier conducts, the coefficient depends on how the relaxation time changes with energy, and not on its length. The second set of values has scattering in proportion to the density of states, which in doped crystals missed measurements by more, nearly always falling short, and sometimes had the wrong sign.", "The highest power factor is sought among the dopings of 10¹⁷ to 10²¹ per cm³ that give the coefficient the carriers' own sign, and leave the Fermi level within 0.5 eV of the gap.", "Doping only moves the Fermi level in the static crystal's bands, which is crude at 10²¹ per cm³. Phonon drag and polarons are left out, and whether the crystal can be so doped or so heated isn't calculated.", "The remaining notes are on the crystal's structure and ground state.", "The gap in r²SCAN is typically 20 to 30% too narrow, by our tests."], "structure": {"cell": {"a": 7.682, "c": 4.959}, "sites": [["La", "4e", 0.1608, 0.6608, 0.498], ["Be", "4e", 0.3672, 0.8672, 0.0372], ["Ge", "2a", 0, 0, 0], ["O", "2c", 0, 0.5, 0.8357], ["O", "4e", 0.3577, 0.8577, 0.7191], ["O", "8f", 0.077, 0.1735, 0.803]], "relaxed_in": "r²SCAN", "starting_structure": "a measured one from the Crystallography Open Database"}, "values": {"net_doping_per_cm3": [1e+18, 1e+19, 1e+20, 1e+21], "seebeck_coefficient_microvolt_per_K": {"300 K": [607, 409, 219, 68], "600 K": [697, 499, 303, 121], "900 K": [752, 554, 356, 167]}, "seebeck_coefficient_with_scattering_by_density_of_states_microvolt_per_K": {"300 K": [546, 349, 162, 20], "600 K": [638, 440, 244, 64], "900 K": [698, 499, 302, 113]}, "seebeck_coefficient_by_axis_microvolt_per_K": {"a": {"300 K": [610, 412, 222, 71], "600 K": [702, 503, 307, 126], "900 K": [758, 560, 362, 174]}, "c": {"300 K": [600, 402, 212, 62], "600 K": [687, 489, 292, 109], "900 K": [736, 538, 340, 148]}}, "conductivity_over_relaxation_time_1e18_per_ohm_m_s": {"300 K": [0.01, 0.1, 1.0, 7.7], "600 K": [0.0072, 0.072, 0.7, 5.3], "900 K": [0.0046, 0.046, 0.45, 3.7]}, "conductivity_over_relaxation_time_by_axis_1e18_per_ohm_m_s": {"a": {"300 K": [0.011, 0.11, 1.0, 8.3], "600 K": [0.0076, 0.076, 0.74, 5.8], "900 K": [0.005, 0.05, 0.49, 4.1]}, "c": {"300 K": [0.0097, 0.097, 0.93, 6.5], "600 K": [0.0064, 0.063, 0.61, 4.4], "900 K": [0.0038, 0.038, 0.37, 2.9]}}, "fermi_level_below_the_valence_band_top_eV": {"300 K": [-0.12, -0.06, 0.01, 0.12], "600 K": [-0.3, -0.19, -0.06, 0.08], "900 K": [-0.53, -0.35, -0.17, 0.03]}, "conductivity_mass_in_electron_masses": {"300 K": [2.7, 2.7, 2.8, 3.7], "600 K": [3.9, 3.9, 4.0, 5.3], "900 K": [6.1, 6.1, 6.2, 7.6]}, "seebeck_mass_in_electron_masses": {"300 K": [2.4, 2.4, 2.4, 2.3], "600 K": [2.4, 2.4, 2.4, 2.3], "900 K": [2.5, 2.5, 2.5, 2.4]}, "highest_power_factor_over_relaxation_time_1e10_W_per_m_K2_s": {"300 K": 5.5, "600 K": 9.2, "900 K": 10}, "doping_at_that_power_factor_per_cm3": {"300 K": 3e+20, "600 K": 5e+20, "900 K": 7e+20}, "seebeck_coefficient_at_that_power_factor_microvolt_per_K": {"300 K": 146, "600 K": 178, "900 K": 191}, "gap_of_these_bands_eV": 5.94}, "ground_state": {"method": "r²SCAN", "program": "dft", "energy_above_hull_meV_per_atom": 0, "magnetic_order": "none"}, "notes_on_the_results": {"notes": ["The bands are r²SCAN's, corrected by a fit to HSE06's own levels at 49 k-points. Near the edges the fit misses a point that is left out of it by about 16 meV, on average.", "The bands have a gap of 5.94 eV, against a gap of 4.90 eV in r²SCAN with spin–orbit coupling. HSE06 places f bands only roughly, so these results would be unreliable if the narrow f bands of La lay near a band edge, which this calculation doesn't tell.", "Within 0.3 eV of their top, the valence bands have maxima at Γ (one valley), at X (2 valleys, in one spin–orbit branch, 0.21 eV lower) and at A (one valley, 0.25 eV lower). Near the conduction band's bottom the fit misses one of HSE06's own levels by 32 meV. Valleys with a barrier of under 15 meV between them count as one. Where the coupling parts the spins, a valley that is named for a point may lie beside it."]}, "run_times": {"this_property": ["r²SCAN+SOC single point with band energies, 6 runs (24 atoms, 45 k-points): from 36 s (bands at 17 k-points) to 55 s (bands at 28 k-points) on 16 vCPUs (Intel Xeon), summing to 4.2 min.", "Gaussian-process model of a hybrid's correction to the bands, 4 runs: 1 to 2 s each on 4 vCPUs (AMD EPYC), summing to 5 s.", "HSE06+SOC single point with band energies, 4 runs (24 atoms, 16 k-points, light settings): from 77 s to 3.7 min (both of those: bands at 9 k-points) on 32 vCPUs, summing to 12 min.", "BoltzTraP2, band interpolation and Boltzmann transport (24 atoms, 38 bands, 91 irreducible k-points): 4 s on 4 vCPUs (AMD EPYC).", "BoltzTraP2, band interpolation and search for valleys (24 atoms, 38 bands, 91 irreducible k-points): 2 s on 4 vCPUs (AMD EPYC).", "Together these used 7.5 vCPU-hours."]}}